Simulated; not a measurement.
{"formula": "LaIr2", "space_group": "Fd-3m", "property": "relaxed structure and ground state", "method": {"name": "PBE+D3", "program": "dft", "in_general": "The crystal is relaxed with density functional theory in a plane-wave PAW code, using PBE+D3, with spin. That is PBE, a GGA functional, with the D3(BJ) correction for dispersion forces. DFT starts from a learned potential's guess (PET-MAD or PET-OMat) where that lies near the starting structure, and from the starting structure too where the guess goes far. A few collinear magnetic orders are tried wherever a moment survives, and the relaxation keeps the starting symmetry unless such an order lowers it. All this is at 0 K, for perfectly ordered crystals, without zero-point energy, spin–orbit coupling or a Hubbard U."}, "structure": {"origin_choice": 2, "cell": {"a": 7.661}, "sites": [["La", "8a", 0.125, 0.125, 0.125], ["Ir", "16d", 0.5, 0.5, 0.5]], "relaxed_in": "PBE+D3", "starting_structure": "a measured one from the Crystallography Open Database", "before_relaxation": {"space_group": "Fd-3m", "origin_choice": 2, "cell": {"a": 7.686}, "sites": [["La", "8a", 0.125, 0.125, 0.125], ["Ir", "16d", 0.5, 0.5, 0.5]]}}, "values": {"volume_Å3_per_atom": 18.73, "density_g_per_cm3": 15.46, "formation_energy_eV_per_atom": -0.705, "band_gap_eV": 0.0, "magnetic_order": "none"}, "measured": ["Measured at an unlisted temperature: a = 7.686 Å (Compton and Matthias, Acta Crystallographica 12, 651, 1959; COD 2310884). The relaxed volume is 1.0% smaller."], "notes_on_the_results": {"notes": ["Relaxed LaIr₂: space group Fd-3m, 6 atoms in the primitive cell, 18.73 Å³ per atom, 15.46 g/cm³", "Neighbours: La has 12 Ir at 3.18 Å and 4 La at 3.32 Å. Ir has 6 Ir at 2.71 Å and 6 La at 3.18 Å [icosahedron].", "Formation energy: −0.705 eV per atom, from double hcp La (space group P6_3/mmc) and fcc Ir (space group Fm-3m).", "Magnetism: no moments. No lower state came from starting with parallel spins.", "Band gap (PBE+D3): none, so it is a metal. The density of states at the Fermi level, averaged over about 0.1 eV, is 0.35 per eV per atom."]}, "run_times": {"this_calculation": ["PBE+D3 single point, 5 runs (6 atoms): from 6 s (7×7×7 k-mesh, spin-polarised, light settings) to 10 s (9×9×9 k-mesh) on 4 vCPUs (AMD EPYC), summing to 40 s.", "PBE+D3 relaxation (6 atoms, 7×7×7 k-mesh, 5 steps): 8 s on 4 vCPUs (AMD EPYC).", "PBE+D3 single point with band energies (6 atoms, 432 k-points, bands at 72 k-points): 14 s on 4 vCPUs (AMD EPYC).", "s-dftd3, D3 dispersion energies at several volumes (6 atoms): 1 s on 4 vCPUs (AMD EPYC).", "Together these used 4.2 vCPU-minutes."]}}